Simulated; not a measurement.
{"formula": "LaPtP", "space_group": "P-6m2", "property": "band gap", "method": {"name": "HSE06, without phonons or spin–orbit coupling, but for the values that name the coupling", "program": "dft", "known_error": "In our tests HSE06 closed several narrow gaps, of up to 0.3 eV, and an optical one of 0.75 eV. A zero can also be false where the real crystal has a lower symmetry."}, "structure": {"cell": {"a": 4.23, "c": 4.109}, "sites": [["La", "1a", 0, 0, 0], ["Pt", "1d", "1/3", "2/3", 0.5], ["P", "1f", "2/3", "1/3", 0.5]], "relaxed_in": "r²SCAN", "starting_structure": "a calculated one from the Alexandria database"}, "values": {"band_gap_eV": 0.0, "band_gap_with_spin_orbit_eV": 0.0}, "ground_state": {"method": "r²SCAN", "program": "dft", "energy_above_hull_meV_per_atom": 0, "band_gap_eV": 0.0, "band_gap_with_spin_orbit_eV": 0.0, "magnetic_order": "none"}, "notes_on_the_results": {"notes": ["When HSE06 is made self-consistent with spin–orbit coupling, there is still no gap."]}, "run_times": {"this_property": ["HSE06 single point with band energies (3 atoms, 7×7×7 k-mesh, bands at 7 k-points): 14 s on 16 vCPUs (Intel Xeon).", "r²SCAN+SOC single point with band energies (3 atoms, 8×8×8 k-mesh, with a search for the band edges over many further k-points): 25 s on 4 vCPUs (Intel Xeon).", "HSE06+SOC single point with band energies (3 atoms, 7×7×7 k-mesh, bands at 3 k-points): 2.9 min on 16 vCPUs (Intel Xeon).", "Together these used 52 vCPU-minutes."]}}